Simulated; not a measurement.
{"formula": "HfMn6Ga6", "space_group": "Imm2", "property": "altermagnetism and spin splitting", "method": {"name": "r²SCAN", "program": "dft", "known_error": "Its classing of a given order agreed with a second analysis for all 137 antiferromagnets in our tests, so it is as sure as the calculated order and structure."}, "notes": ["The values leave out spin–orbit coupling.", "The remaining notes are on the crystal's structure and ground state.", "r²SCAN can give a metal moments that are too large, or that the real one lacks, and can choose the wrong order.", "r²SCAN's large moments on Mn made several metals' volumes over 5% too large in our tests."], "structure": {"cell": {"a": 8.464, "b": 8.907, "c": 5.165}, "sites": [["Hf", "2a", 0, 0, 0], ["Mn", "4c", 0.2465, 0, 0.4919], ["Mn", "8e", 0.2451, 0.2533, 0.2269], ["Ga", "4c", 0.3404, 0, 0.0075], ["Ga", "4d", 0, 0.1643, 0.4866], ["Ga", "4d", 0, 0.3434, 0.9574]], "relaxed_in": "r²SCAN", "starting_structure": "a calculated one from the Open Quantum Materials Database"}, "values": {"is_altermagnet": false, "largest_spin_moment_within_a_sphere_μB": 3.22, "best_other_order_less_best_altermagnet_meV_per_magnetic_atom": -52}, "ground_state": {"method": "r²SCAN", "program": "dft", "energy_above_hull_meV_per_atom": 49, "magnetic_order": "antiferromagnetic"}, "notes_on_the_results": {"notes": ["In the calculated order, spins are opposed in all of the Mn1–Mn2 pairs at 2.51 Å and in all of the Mn2–Mn2 pairs at 2.58 Å. An element's sites are numbered as they come in the structure. The real crystal's pattern can be another.", "It isn't an altermagnet, since a translation takes one spin's atoms to the other's, which makes the two spins' bands the same at every k-point. Of the orders that were searched, the best altermagnet lies 52 meV per Mn higher. That compares the best order of each sort on the structure and k-points of the search's rougher runs, and so leaves out what each gains by relaxing.", "The remaining notes are on the crystal's structure and ground state.", "The crystal's relaxation began in space group Immm with 13 atoms in the primitive cell, and didn't keep that symmetry."]}}